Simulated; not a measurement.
{"reaction": "GeH3(SH) → GeH3 + SH", "what": "Loss of SH from (sulfanyl)germane as a radical, in the gas", "ligands": {"SH": "sulfanyl"}, "about": "Each species is calculated as one uncharged molecule in vacuum, in its lowest form found, whatever its form in a real solid, liquid or vapour. Molecules are chosen to fill series, and some have never been made.", "series": ["Loss of SH from MH3(SH) as a radical, in the gas", "Loss of X from GeH3X as a radical, in the gas", "Loss of SH from Ge(SH)Z3 as a radical, in the gas"], "method": {"program": "The DFT code, in Gaussian basis sets, with all electrons and scalar relativity (X2C).", "structures": "Shapes, conformers and spins were searched with the learned potential OrbMol-v2. The lowest few of each spin were then relaxed in PBE0-D3(BJ), which also gave the harmonic vibrations. That used x2c-TZVPPall on C and H, and the energies' basis on other atoms.", "energies": "Single points on those structures, each with a search for lower electronic states, in x2c-TZVPPall (quadruple zeta from K on) with added diffuse functions, and with no counterpoise correction. Open shells are unrestricted, and so is a singlet where that lowers it. Each species has the spin that is lowest in ωB97M-V, which is the main method. ωB97M(2) is a double hybrid.", "CCSD(T)": "On restricted Hartree–Fock orbitals, in x2c-TZVPPall, plus MP2's change on going to x2c-QZVPPall with added diffuse functions. Hf to Hg instead have cc-pwCVTZ-PP and cc-pwCVQZ-PP, with core potentials. The valence is correlated, with any shells just under it, and the rest is frozen. It isn't extrapolated to a complete basis.", "thermal_terms": "An ideal gas at 1 bar, of rigid rotors with PBE0-D3(BJ)'s unscaled harmonic vibrations. The entropy of modes under about 100 cm⁻¹ is damped by Grimme's formula. Only one conformer counts, so entropies and free energies of floppy molecules are rough. All the methods share these terms, and the spin–orbit shift.", "charges_and_bond_orders": "Intrinsic charges and spin populations come from the DFT code's own form of intrinsic atomic orbitals, and bond orders are Wiberg–Mayer indices in similar orbitals.", "spin_orbit_coupling": "Only degenerate radicals' first-order lowering is counted, from their PBE0 orbitals, or for a free atom from the DFT code's built-in PBE atom."}, "check_against_measurements": "This reaction counts as unchecked, as the check had too few cases like it. On 36 measured main-group bond enthalpies (nearly all to H, halogens or alkyls, and none of them to Ga or In), ωB97M-V is off by a mean of 10 kJ/mol (3.1%), and passes the marks that were set beforehand.", "check_of_the_search": "Of 139 random reactions that were searched again, with 2.5 times the effort and other random starts, 0 of 263 species and 2 of 32 saddles came out over 4 kJ/mol lower. The largest fall in a barrier was 41 kJ/mol (13%). The reaction enthalpies moved by a mean of 0.1 kJ/mol (0.04%). That leaves out 1 whose repeat hadn't ended.", "products_less_reactants": {"enthalpy_at_298_K_kJ_per_mol": {"ωB97M-V": 322.1, "PBE0-D3(BJ)": 321.9, "r²SCAN-D4": 314.1, "ωB97M(2)": 327.5, "CCSD(T)": 321.7}, "agreement": "The 5 values agree on its sign. They span 13 kJ/mol, or 4% of ωB97M-V's.", "its_parts_kJ_per_mol": {"ωB97M-V electronic energy": 335.0, "spin–orbit shift": -2.3, "PBE0-D3(BJ) zero-point energy": -16.3, "heating to 298 K": 5.7}, "PBE0-D3(BJ)_entropy_at_298_K_J_per_mol_K": 138, "ωB97M-V_Gibbs_energy_at_1_bar_kJ_per_mol": {"298 K": 281, "500 K": 253, "700 K": 225}, "D3(BJ)_dispersion's_part_of_PBE0's_value_kJ_per_mol": 5.2}, "the_broken_bond_in_PBE0-D3(BJ)": {"ligand": "SH", "distances_Å": {"Ge–S": 2.222}, "bond_order": 0.98, "relaxed_force_constant_N_per_m": 217, "ligand's_intrinsic_charge_e": -0.21, "ligand's_Bader_charge_e": -0.43, "electronic_energy_to_part_the_unrelaxed_fragments_kJ_per_mol": 334, "their_relaxation_afterwards_kJ_per_mol": {"the rest": 0, "the ligand": 0}}, "ceilings_on_the_rate": {"method": "A rough ceiling, as no path was searched: the equilibrium constant, times the rate at which the two products would rejoin if every collision of hard spheres 5 Å across did so, and at most kT/h. A barrier to rejoining, a change of spin or the need to line up makes the real rate lower, perhaps by powers of ten. It's the forward rate alone, in the high-pressure limit, so a small molecule at a reactor's pressure can be far slower, and a surface far faster. The rates aren't checked against measurements, and an error of 10 kJ/mol changes one 8-fold at 300 °C. The methods share their entropies, whose error can be tenfold too, and isn't in the spread.", "200 °C": {"log10_of_the_rate_per_s": {"ωB97M-V": -18.4, "PBE0-D3(BJ)": -18.4, "r²SCAN-D4": -17.5, "ωB97M(2)": -19.0, "CCSD(T)": -18.4}, "spread_across_methods_in_powers_of_ten": 1.5, "in_ωB97M-V": {"set_by": "the products' parting", "ΔH_kJ_per_mol": 322, "log10_of_the_prefactor_of_exp(−ΔH/RT)_per_s": 17.2}}, "300 °C": {"log10_of_the_rate_per_s": {"ωB97M-V": -12.2, "PBE0-D3(BJ)": -12.2, "r²SCAN-D4": -11.5, "ωB97M(2)": -12.7, "CCSD(T)": -12.2}, "spread_across_methods_in_powers_of_ten": 1.2, "in_ωB97M-V": {"set_by": "the products' parting", "ΔH_kJ_per_mol": 322, "log10_of_the_prefactor_of_exp(−ΔH/RT)_per_s": 17.1}}, "400 °C": {"log10_of_the_rate_per_s": {"ωB97M-V": -7.9, "PBE0-D3(BJ)": -7.9, "r²SCAN-D4": -7.3, "ωB97M(2)": -8.3, "CCSD(T)": -7.9}, "spread_across_methods_in_powers_of_ten": 1.0, "in_ωB97M-V": {"set_by": "the products' parting", "ΔH_kJ_per_mol": 322, "log10_of_the_prefactor_of_exp(−ΔH/RT)_per_s": 17.1}}}, "species": [{"species": "GeH3(SH)", "name": "(sulfanyl)germane", "formula": "H4GeS", "spin": "singlet", "starts_relaxed": {"by the learned potential": 24, "by DFT, until clearly higher": 3}, "in_PBE0-D3(BJ)": {"bonds_to_the_centre": [{"ligand": "H", "count": 3, "distances_Å": {"Ge–H": 1.527}, "bond_order": 0.94, "relaxed_force_constant_N_per_m": 269, "ligand's_intrinsic_charge_e": -0.09}, {"ligand": "SH", "count": 1, "distances_Å": {"Ge–S": 2.222}, "bond_order": 0.98, "relaxed_force_constant_N_per_m": 217, "ligand's_intrinsic_charge_e": -0.21}], "angles_degrees": {"H–Ge–H": [110, 111], "H–Ge–S": [105, 110]}, "centre's_charge_e": {"intrinsic": 0.46, "Bader": 1.42}, "dipole_moment_D": 1.32, "highest_filled_level_eV": -7.31, "orbital_gap_eV": 6.79, "zero_point_energy_kJ_per_mol": 85.1, "entropy_at_298_K_J_per_mol_K": 287, "strongest_harmonic_infrared_bands_[cm⁻¹,km/mol]": [[837, 178], [875, 35], [890, 34], [2153, 189], [2178, 89]], "atoms_Å": "Ge 0.000 0.000 0.000; H 0.923 -0.337 -1.169; H -1.101 0.956 -0.441; H -0.596 -1.279 0.583; S 1.118 1.111 1.566; H 1.994 0.120 1.794"}}, {"species": "GeH3", "name": "germanium trihydride", "formula": "H3Ge", "spin": "doublet", "⟨S²⟩_in_ωB97M-V": 0.751, "starts_relaxed": {"by the learned potential": 16, "by DFT, until clearly higher": 3}, "in_PBE0-D3(BJ)": {"bonds_to_the_centre": [{"ligand": "H", "count": 3, "distances_Å": {"Ge–H": 1.531}, "bond_order": 0.98, "relaxed_force_constant_N_per_m": 261, "ligand's_intrinsic_charge_e": -0.07}], "angles_degrees": {"H–Ge–H": [111]}, "centre's_charge_e": {"intrinsic": 0.21, "Bader": 0.98}, "centre's_intrinsic_spin_population": 0.97, "dipole_moment_D": 0.02, "highest_filled_level_eV": -6.28, "orbital_gap_eV": 3.5, "zero_point_energy_kJ_per_mol": 52.6, "entropy_at_298_K_J_per_mol_K": 230, "strongest_harmonic_infrared_bands_[cm⁻¹,km/mol]": [[697, 41], [858, 100], [2096, 14], [2142, 283]], "atoms_Å": "Ge 0.000 0.000 0.000; H -1.111 -0.764 -0.724; H 1.319 -0.076 -0.774; H -0.406 1.453 0.260"}}, {"species": "SH", "name": "sulfanyl radical", "formula": "HS", "smiles": "[SH]", "spin": "doublet", "⟨S²⟩_in_ωB97M-V": 0.753}], "run_times": ["search over shapes, conformers and spins, with the learned potential OrbMol-v2, 3 runs (2 to 6 atoms): 11 to 28 s each on 4 vCPUs (AMD EPYC, Intel Xeon).", "PBE0-D3(BJ) relaxations and vibrations, in the DFT code, 3 runs (2 to 6 atoms): 5 to 115 s each on 4 vCPUs (AMD EPYC).", "single points in four functionals, with PBE0's charges and bond orders, in the DFT code, 3 runs (2 to 6 atoms): 8 to 38 s each on 4 vCPUs (AMD EPYC).", "CCSD(T) in a triple-zeta basis, and MP2 in a quadruple-zeta one, in the DFT code (6 atoms): 15 s on 8 vCPUs (AMD EPYC).", "CCSD(T) in a triple-zeta basis, and MP2 in a quadruple-zeta one, in the DFT code, 2 runs (2 to 4 atoms): 4 to 5 s each on 4 vCPUs (AMD EPYC).", "PBE0-D3(BJ) single points of the two unrelaxed fragments, in the DFT code (4 atoms): 5 s on 4 vCPUs (AMD EPYC)."]}